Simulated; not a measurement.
{"material": "amorphous Ti₅₁Ba₄₉ oxide", "nominal_atomic_percent": {"Ba": 19.52, "O": 60.16, "Ti": 20.32}, "how_its_cells_were_made": "The learned potential PET-MAD-S 1.6 cooled 6 melts of about 98 atoms (starting temperature 3700 to 4200 K) at 81 to 93 K/ps, with its pressure corrected to DFT's, to 45% of their starting temperature, and then to 300 K in a few ps. VASP, in r²SCAN+rVV10 without spin, then relaxed each glass's atoms and volume at 0 K. Springs kept the hot anions from pairing. So fast a quench leaves more disorder than a real glass has, and the composition may really crystallise or unmix.", "cell": "Number 2 of 6. One cell's values scatter about the glass's.", "atoms_in_the_cell": {"Ba": 19, "O": 59, "Ti": 20}, "structure": {"method": "A learned potential's quench, last relaxed in r²SCAN+rVV10 by our DFT code.", "cubic_cell_side_angstrom": 11.696, "positions_angstrom": {"Ba": [[6.71, 10.11, 5.42], [10.78, 1.02, 11.01], [9.47, 9.48, 1.97], [10.73, 6.28, 4.04], [4.17, 5.03, 9.22], [5.52, 1.5, 10.46], [7.91, 1.99, 4.56], [1.36, 3.94, 5.59], [2.17, 9.12, 5.48], [0.91, 4.7, 0.77], [7.09, 6.28, 3.49], [2.88, 11.02, 0.89], [0.72, 0.87, 3.3], [0.0, 7.58, 10.5], [8.41, 4.34, 11.04], [8.2, 10.68, 9.49], [4.04, 9.26, 9.18], [2.16, 0.9, 7.55], [4.74, 3.71, 1.91]], "O": [[4.55, 6.99, 4.49], [2.1, 3.54, 8.08], [5.63, 0.75, 5.12], [6.1, 11.43, 0.52], [7.03, 8.72, 1.89], [3.44, 4.48, 4.05], [4.46, 8.83, 6.57], [2.93, 5.96, 1.79], [8.31, 6.66, 0.9], [2.85, 0.62, 10.27], [4.65, 9.12, 0.78], [3.64, 3.21, 11.26], [10.61, 9.78, 9.77], [9.41, 2.08, 6.78], [6.9, 7.27, 5.9], [8.94, 8.63, 4.96], [2.67, 11.63, 4.95], [8.78, 6.89, 8.57], [6.13, 3.93, 4.47], [11.49, 9.03, 4.03], [7.55, 8.92, 7.78], [10.35, 8.84, 7.09], [0.66, 2.92, 10.2], [11.1, 0.28, 8.29], [6.94, 8.66, 10.53], [4.42, 5.42, 6.63], [4.71, 10.5, 3.22], [1.44, 9.49, 8.47], [8.91, 4.37, 3.17], [7.01, 2.32, 0.9], [11.65, 3.58, 3.13], [11.41, 7.38, 1.62], [0.48, 10.34, 1.73], [8.32, 1.68, 9.7], [4.08, 2.51, 6.2], [0.15, 10.68, 6.29], [1.42, 1.64, 0.77], [9.66, 11.41, 5.18], [9.43, 6.16, 6.27], [8.46, 4.1, 8.29], [3.88, 7.12, 10.76], [3.61, 1.41, 2.72], [7.27, 0.68, 7.16], [10.37, 3.5, 0.63], [11.44, 4.75, 7.35], [5.45, 7.17, 8.31], [9.4, 1.48, 2.43], [7.33, 11.3, 2.8], [1.55, 6.38, 4.66], [1.61, 5.64, 9.82], [8.84, 11.42, 0.31], [1.99, 8.43, 0.44], [5.47, 6.5, 1.31], [6.11, 2.71, 8.12], [0.25, 1.64, 5.75], [10.6, 5.23, 9.69], [2.53, 8.27, 3.02], [4.67, 0.17, 8.05], [6.7, 6.13, 10.45]], "Ti": [[0.74, 4.36, 8.96], [1.0, 8.61, 2.02], [5.92, 10.14, 1.82], [10.65, 0.76, 6.5], [7.77, 0.71, 1.37], [7.05, 7.43, 9.16], [10.03, 3.23, 2.36], [8.01, 2.28, 8.07], [5.49, 1.32, 6.99], [11.47, 10.05, 8.2], [6.8, 7.33, 0.34], [8.67, 7.79, 6.72], [2.19, 2.15, 10.95], [3.01, 6.44, 3.63], [4.62, 4.07, 5.4], [3.72, 7.47, 0.73], [9.77, 5.3, 8.01], [10.48, 9.73, 5.34], [5.16, 7.18, 6.36], [4.14, 0.37, 4.05]]}}, "density": {"method": "The volume that VASP's r²SCAN+rVV10 gave after the learned potential's quench.", "known_error": "It was 4% from the measured density (root mean square) in 45 oxide glasses and dense films.", "g_per_cm3": 4.68}, "thermal_conductivity": {"method": "Calculated by the harmonic theory of Allen and Feldman, in r²SCAN+rVV10 without spin, by our plane-wave PAW DFT code. That relaxed the cell's atoms again at its volume, to 0.003 eV/Å, and found its force constants by perturbation theory, at 500 eV and Γ. They were interpolated to 4×4×4 wavevectors, with the long-ranged forces of the Born charges. A mode's diffusivity sums its couplings to the others by the heat flux, and we gave that sum's delta function a Gaussian's standard deviation of 0.95 meV, which is four spacings of the lower half of the modes. The modes have Bose–Einstein statistics, and the structure is frozen at every temperature. Anharmonicity, the long free paths of sound waves, any electrons' heat and a film's interfaces are left out.", "known_error": "It usually reads low, and it failed its check on films. For about 55 bulk oxide glasses at room temperature, it gave a median 0.8 of the measured value, and 0.65 to 1.1 for eight in ten. About a quarter of those were measured as diffusivities, which we multiplied by our own heat capacities. For 19 oxide and nitride films the median was 0.8 too, but that range was 0.5 to 1.6, and it predicted the changes between one laboratory's films no better than assuming none. In–Zn and In–Ga–Zn oxides read 0.45 to 0.75, and no oxide of Hf or Zr could be checked. Other temperatures are nearly unchecked, and the cold values can be much lower still, as Si₃N₄'s was at 100 K.", "at_300_k_w_per_m_k": 0.551, "along_x_y_and_z_at_300_k_w_per_m_k": [0.58, 0.539, 0.535], "by_temperature_w_per_m_k": {"100 K": 0.32, "150 K": 0.41, "200 K": 0.473, "250 K": 0.518, "300 K": 0.551, "400 K": 0.593, "500 K": 0.618, "600 K": 0.632}}, "dielectric_response": {"method": "Perturbation theory in r²SCAN+rVV10 by our DFT code, on a shifted 2×2×2 mesh, with the ions' part from the harmonic modes at Γ. One soft mode can dominate that part in a cell.", "known_error": "These weren't themselves checked against measurements. In 356 oxide cells both constants were a median 2% above those of a method in VASP, whose static constant erred by about 25% against measured oxides. That one was 1.6 to 1.8 times too high for five of nine films with much La or Zr, and only 0.4 to 0.6 of the four highest measured constants, those of Nb₂O₅, SrTa₂O₆, LaLuO₃ and a bismuth borate.", "electronic_dielectric_constant": 3.81, "static_dielectric_constant": 16.0, "mean_born_charges_e": {"Ba": 2.8, "O": -2.27, "Ti": 4.05}}, "run_times": ["r²SCAN+rVV10 relaxation, perturbation theory with a field and Allen–Feldman sums in our DFT code (98 atoms): 562 s on 16 vCPUs (AMD EPYC)."]}